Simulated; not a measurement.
{"formula": "LiCaP3O9", "space_group": "P-1", "property": "band gap", "method": {"name": "HSE06, without phonons or spin–orbit coupling, but for the values that name the coupling", "program": "dft"}, "notes": ["HSE06's band edges were sought on its k-mesh, at points where the ground state's bands lie at or near their edges, and where its own levels pointed to a narrower gap. So a place that symmetry doesn't fix is usually taken from those bands, and is only rough.", "Coordinates of k are in the reciprocal axes of the conventional cell."], "structure": {"cell": {"a": 6.671, "b": 6.943, "c": 7.354, "alpha": 83.59, "beta": 81.11, "gamma": 81.9}, "sites": [["Li", "2i", 0.0332, 0.1662, 0.1743], ["Ca", "2i", 0.4831, 0.776, 0.8577], ["P", "2i", 0.0998, 0.6139, 0.212], ["P", "2i", 0.2821, 0.8443, 0.4482], ["P", "2i", 0.3495, 0.2924, 0.7705], ["O", "2i", 0.1382, 0.7602, 0.0498], ["O", "2i", 0.1376, 0.3628, 0.7031], ["O", "2i", 0.1652, 0.4028, 0.1917], ["O", "2i", 0.1829, 0.6691, 0.39], ["O", "2i", 0.2248, 0.8535, 0.6513], ["O", "2i", 0.2527, 0.022, 0.3174], ["O", "2i", 0.344, 0.1149, 0.9065], ["O", "2i", 0.4382, 0.4532, 0.8353], ["O", "2i", 0.4769, 0.2378, 0.5752]], "relaxed_in": "r²SCAN", "starting_structure": "a measured one from the Crystallography Open Database"}, "values": {"band_gap_eV": 7.74, "gap_type": "indirect", "valence_top_at": "near k = (0.07, −0.12, 0.32)", "conduction_bottom_at": "Γ", "least_direct_gap_eV": 7.77, "least_direct_gap_at": "Γ", "band_gap_with_spin_orbit_eV": 7.74}, "ground_state": {"method": "r²SCAN", "program": "dft", "energy_above_hull_meV_per_atom": 0, "band_gap_eV": 6.56, "magnetic_order": "none"}, "notes_on_the_results": {"notes": ["Spin–orbit coupling doesn't change the gap in r²SCAN on this structure, and so is taken not to change HSE06's."], "on_the_method": {"known_error": "In our tests on 19 crystals other than halides to which it gave over 6 eV, HSE06 missed the measured gap, mostly an edge of absorption, by 0.65 eV on average, and was usually too narrow."}}, "run_times": {"this_property": ["HSE06 single point with band energies (28 atoms, 3×3×3 k-mesh, bands at 8 k-points): 30 s on 16 vCPUs (AMD EPYC).", "r²SCAN+SOC single point with band energies (28 atoms, 36 k-points, with a search for the band edges over many further k-points): 33 s on 16 vCPUs (AMD EPYC).", "Together these used 17 vCPU-minutes.", "Of these, the runs added for a study of the band edges with spin–orbit coupling (methods run: r²SCAN+SOC) used 8.8 vCPU-minutes.", "A calculation may also rest on runs that weren't added for it."]}}